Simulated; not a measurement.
{"formula": "Ba2CrF6", "space_group": "Cmce", "property": "magnetic ground state among collinear orders", "method": {"name": "r²SCAN+U (U = 1 eV on Cr)", "program": "dft", "known_error": "On oxides and halides with a U in our tests, it told rightly whether a magnet has a net moment or is an antiferromagnet in 158 of 184, missed measured ordered moments by 0.3 μB on average, and gave an order to 10 of 11 that really have none. Its competing phases and elements may have used one too. Put on one zero, their energies agreed within 0.13 meV per atom in nine of ten, but about one magnetic run in fifty ended in another state."}, "notes": ["The moments are spins alone, and a site's is that within a sphere whose radius is about 0.4 of its atom's shortest bond.", "A label such as F3 counts that element's sites, in the structure's order.", "In our tests on five chlorides and bromides, the gap in r²SCAN with a U was up to 1.5 eV too narrow. We have tested no fluoride, whose gap may be several eV too narrow."], "caution": "Some of these results are doubtful; see the notes after them.", "values": {"magnetic_order": "ferromagnetic", "kind_of_order_is_decided_in_this_method": false, "net_moment_μB_per_formula_unit": 4.0, "magnetisation_T": 0.33, "site_moments_μB": {"Cr": 3.06, "F3": 0.03}, "list_of_orders": [{"order": "parallel spins", "energy_meV_per_magnetic_atom": 0}, {"order": "spins opposed in none of the Cr–Cr pairs at 4.21 Å and all at 8.51 Å", "energy_meV_per_magnetic_atom": 0.0}, {"order": "spins opposed in 1/4 of the Cr–Cr pairs at 4.21 Å and 1/4 at 8.51 Å", "energy_meV_per_magnetic_atom": 5.4}, {"order": "spins opposed in half of the Cr–Cr pairs at 4.21 Å and half at 8.51 Å", "energy_meV_per_magnetic_atom": 10.5}, {"order": "spins opposed in all of the Cr–Cr pairs at 4.21 Å and none at 8.51 Å", "energy_meV_per_magnetic_atom": 21}]}, "structure": {"cell": {"a": 15.962, "b": 5.915, "c": 5.991}, "sites": [["Ba", "8d", 0.3468, 0, 0], ["Cr", "4a", 0, 0, 0], ["F", "8d", 0.1224, 0, 0], ["F", "8e", 0.25, 0.2481, 0.25], ["F", "8f", 0, 0.199, 0.6483]], "relaxed_in": "r²SCAN+U (U = 1 eV on Cr)", "starting_structure": "a calculated one from the Alexandria database"}, "ground_state": {"method": "r²SCAN+U", "program": "dft", "energy_above_hull_meV_per_atom": 34}, "notes_on_the_results": {"notes": ["By their coarse meshes of k-points, the list's energies can be several meV off.", "The lowest calculated mixture of competing phases rests on the fitted energy of Cr, with which that metal's compounds are usually off by 0.1 eV for each of its atoms, and seldom by over 0.3. Alloys and other metal-rich compounds of Cr are left out in r²SCAN+U, and one of them might lower the mixture.", "The magnetic order is undecided, since the lowest states are too close to rank with confidence. One of them has opposed spins and no net moment, and the values are for another. The pairs that F bridges at over 140° are Cr–F–Cr at 4.21 Å (146°).", "This is the lowest state found from nine collinear starts. The list's distances and energies, per Cr, are from rougher runs with fewer k-points, on the structure relaxed from parallel spins. With the full k-points, and relaxed only where that promised a gain, the best other state lies within 0.1 meV per Cr of it. The list leaves out further states, from +10.5 up.", "The electrons with a U may settle in several states, and this is the lowest that a search found in this cell."]}}